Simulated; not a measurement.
{"formula": "LiCu5Br12", "space_group": "C2/m", "property": "orbital make-up of the electronic states", "method": {"name": "r²SCAN+rVV10, with Löwdin's projections of the states", "program": "our DFT code", "known_error": "In our tests on 61 crystals, our DFT code and VASP agreed within 0.05 eV on a centre and 1 point on a share nine times in ten, but another choice of orbitals often changes a share by 10 to 60% of itself, and typically moves a centre by 0.1 eV, or by 0.3 for an early metal's d and 0.7 for a metal's p."}, "notes": ["Our DFT code projects the states on free atoms' orbitals, made orthogonal by Löwdin's method, and our own script averages over energy, so counts and shares are approximate.", "A shell's centre is the mean energy of the middle 80% of its filled states, over all its element's atoms, and its marks are the means around their 10% and 90% points. Its count includes its share of the bonds, so a formally empty shell has one too.", "Energies are from the valence-band top, and states are counted down to −12 eV, or −17 for Br 4p. A shell may have gaps between its marks, so its centre is a mean and needn't be a level. Weight in a distant band can pull a mark far out, and the centre too.", "The shares of the highest filled and the lowest empty state are means over any states that are degenerate with them. Those within 0.3 eV can differ, since a flatter band nearby can outweigh that state.", "The rest of the states lies in shells that aren't named, such as most elements' outer s, or in no orbital, as between the atoms. Most metals' empty p shells aren't projected on, so their neighbours' counts and shares take in part of that weight.", "These states are calculated without spin–orbit coupling, which would split Br 4p.", "The remaining notes are on the crystal's structure and ground state.", "Without a U, the gap in r²SCAN+rVV10 of a compound with moments on an open d shell can be several times too narrow.", "r²SCAN+rVV10 can choose the wrong magnetic order, or give one to a crystal that really has none."], "caution": "The crystal's structure or ground state is in some doubt; see the notes after the results.", "values": {"filled_shells": {"Cu 3d": {"electrons_per_atom": 9.5, "centre_eV": -2.43, "lower_mark_eV": -4.1, "upper_mark_eV": -1.0}, "Br 4p": {"electrons_per_atom": 5.4, "centre_eV": -2.42, "lower_mark_eV": -4.5, "upper_mark_eV": -0.6}}, "shares_within_0.3_eV_of_the_valence_band_top_percent": {"Br 4p": 75, "Cu 3d": 23, "the rest": 1}, "shares_within_0.3_eV_of_the_conduction_band_bottom_percent": {"Br 4p": 74, "Cu 3d": 25, "the rest": 1}, "shares_of_the_highest_filled_state_percent": {"Br 4p": 77, "Cu 3d": 22, "the rest": 1}, "shares_of_the_lowest_empty_state_percent": {"Br 4p": 73, "Cu 3d": 26, "the rest": 2}}, "structure": {"cell": {"a": 7.101, "b": 10.449, "c": 12.428, "beta": 102.33}, "sites": [["Li", "2a", 0, 0, 0], ["Cu", "2d", 0, 0.5, 0.5], ["Cu", "4g", 0, 0.33, 0], ["Cu", "4h", 0, 0.1676, 0.5], ["Br", "4i", 0.0685, 0, 0.3789], ["Br", "4i", 0.3411, 0, 0.8855], ["Br", "8j", 0.0717, 0.3334, 0.3798], ["Br", "8j", 0.1683, 0.1789, 0.1249]], "relaxed_in": "r²SCAN+rVV10", "starting_structure": "a calculated one from the Alexandria database"}, "ground_state": {"method": "r²SCAN+rVV10", "program": "our DFT code", "energy_above_hull_meV_per_atom": 21, "magnetic_order": "antiferromagnetic", "kind_of_order_is_decided_in_this_method": false}, "notes_on_the_results": {"notes": ["The remaining notes are on the crystal's structure and ground state.", "The magnetic order is undecided, since the lowest states are too close to rank with confidence."]}, "run_times": {"this_property": ["Our DFT code, r²SCAN+rVV10 single point with density of states (36 atoms, 45 k-points, 225-point k-mesh for the density of states, spin-polarised): 7.7 min on 16 vCPUs (Intel Xeon)."]}}